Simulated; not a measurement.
{"formula": "TlAg2RuCl6", "space_group": "R-3", "property": "effective masses", "method": {"name": "r²SCAN+rVV10 without spin–orbit coupling or phonons, as the bare bands' conductivity masses, averaged over each edge's carriers at 300 K", "program": "The DFT code and BoltzTraP2 26.3.1"}, "notes": ["A carrier's mass is the harmonic mean over directions.", "The distance to the next band is the least at one k-point, among the states within 0.1 eV of the edge.", "The masses are averaged over magnetic domains.", "Spin–orbit coupling on its heavy atoms can change the masses markedly.", "The moments are held in their order, which a real crystal may have lost at 300 K. Another order, even of nearly the same energy, can halve or double a heavy mass.", "The remaining notes are on the crystal's structure and ground state.", "Without a U, the gap in r²SCAN+rVV10 of a compound with moments on an open d shell can be several times too narrow.", "The magnetic orders were compared without spin–orbit coupling, which is strong on Ru, and can change which is lowest.", "r²SCAN+rVV10 can choose the wrong magnetic order, or give one to a crystal that really has none."], "caution": "Some of these results are doubtful; see the notes after them.", "structure": {"cell": {"a": 6.676, "c": 20.03}, "sites": [["Tl", "3a", 0, 0, 0], ["Ag", "6c", 0, 0, 0.1615], ["Ru", "3b", 0, 0, 0.5], ["Cl", "18f", -0.0219, 0.2789, 0.5679]], "relaxed_in": "r²SCAN+rVV10", "starting_structure": "a calculated one from the Alexandria database"}, "values": {"electron_mass_mₑ": 7.0, "electron_masses_by_direction_mₑ": {"in the ab plane": 5.5, "along c": 15}, "electron_density_of_states_mass_mₑ": 5.5, "effective_density_of_conduction_states_at_300_K_per_cm3": 3.2e+20, "distance_to_the_next_conduction_band_of_its_spin_eV": 1.34, "hole_mass_mₑ": 3.4, "hole_masses_by_direction_mₑ": {"in the ab plane": 2.6, "along c": 8.6}, "hole_density_of_states_mass_mₑ": 3.9, "effective_density_of_valence_states_at_300_K_per_cm3": 1.9e+20, "distance_to_the_next_valence_band_of_its_spin_eV": 0.06}, "ground_state": {"method": "r²SCAN+rVV10", "program": "dft", "energy_above_hull_meV_per_atom": 60, "magnetic_order": "antiferromagnetic"}, "notes_on_the_results": {"notes": ["The gap of these bands, 0.42 eV, is well under HSE06's, 1.82, so their edges may be other states than the real ones, or have other shapes.", "The magnetic cell is twice as large as the crystal's primitive cell. That folds the bands, so the next band can be the same one, brought from another wavevector."], "on_the_method": {"known_error": "We have no test on magnets or on bands as narrow as its electrons' and holes', whose masses depend strongly on the functional, and whose real carriers often hop as small polarons."}}, "run_times": {"this_property": ["r²SCAN+rVV10 single point with band energies, 5 runs (20 atoms, 100 k-points, spin-polarised): from 41 s (bands at 40 k-points) to 3.9 min (bands at 320 k-points) on 16 vCPUs, summing to 11 min.", "BoltzTraP2, band interpolation and Boltzmann transport (20 atoms, 10 bands, 358 irreducible k-points): 5 s on 4 vCPUs (AMD EPYC).", "Together these used 2.9 vCPU-hours."]}}